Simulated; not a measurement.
{"molecule": "VEt3(OH)", "what": "How triethyl(hydroxo)vanadium ionises, takes up an electron and breaks into ions, in the gas", "formula": "C6H16OV", "ligands": {"Et": "ethyl", "OH": "hydroxo"}, "about": "Each species is calculated as one molecule in vacuum, in its lowest form found. Molecules are chosen to fill series, and some have never been made.", "series": ["The ions of VEt3X, in the gas", "The ions of VEt₄₋ₙ(OH)ₙ, in the gas", "Ions by the loss of Et from VEt3X, in the gas", "Ions by the loss of X from VEt3X, in the gas"], "method": {"program": "PySCF 2.15.1, with density fitting. Our own code converges most of its orbitals, by direct minimisation, moves the atoms, and does some of its sums in a faster order.", "structures": "Relaxed in ωB97X-D3(BJ) and def2-TZVP (def2-SVP on C and H past 12 atoms), with core potentials beyond Kr, and with diffuse s and p functions for an anion. Differences of its forces gave the harmonic vibrations. Hirshfeld's charges and spins rest on spherical, spin-restricted Hartree–Fock atoms in their ground configurations, with fractional fillings.", "search": "A neutral's shapes, conformers and spins were searched with the learned potential OrbMol-v2, and then with DFT. Each ion was relaxed in its likely spins, first in def2-SVP, from the neutral's structure, from forms that the potential proposed and, with up to 8 atoms, from stretched and bent ones. It's the lowest form that any start reached, even if its bonds changed. Other isomers weren't searched for, and may lie lower.", "energies": "Differences of single points on those structures, with all electrons and scalar relativity (X2C), in x2c-TZVPPall with diffuse s, p and d functions (on H, x2c-TZVPall with a diffuse s). Each electronic state is the lowest found in ωB97X-D3(BJ), and the other methods start from it. Open shells are unrestricted, and so is a singlet where that was found to lower it. The main method is ωB97M-V, whose VV10 term is added after convergence, and B2GP-PLYP is a double hybrid. Each species has the spin that is lowest in ωB97M-V, unless all three other functionals put another lower. PBE0, and r²SCAN more so, tend to spread a hole or an extra electron too widely, which makes such ions too stable. An anion counts only if it holds its electron, in ωB97M-V and at its own structure, since the energy of one that doesn't depends on the basis.", "shared_terms": "Every method's value includes the same spin–orbit shift, from two-component X2C with Boettger's screening, in a split-valence basis, with 30% exact and 70% non-collinear Slater exchange, whose spin part is scaled where a transition metal's spin would otherwise change. In tests that scaling itself lowered a state by up to 0.14 eV (2% of an ionisation energy), and which states had it isn't recorded. The shift can also miss much of a degenerate level's lowering, which matters most in small radicals of heavy metals. Adiabatic values and thresholds are for 0 K, with the same unscaled zero-point energies. Vertical ones have none. An affinity is positive where the anion lies below the neutral.", "neutrals_whose_search_was_refined_in_PBE0-D3(BJ)_in_dft": ["VEt3(OH)", "C2H5", "VEt3", "OH"]}, "checks_against_measurements": ["On 24 measured vertical ionisation energies of transition metals' compounds (d⁰ and d¹⁰ halides and oxides, metallocenes and two carbonyls), ωB97M-V is off by a mean of 0.22 eV (2.3%), which passes the limit of 5% that was set beforehand, as do its trends. It had no case like this one, so this counts as unchecked.", "On 23 measured adiabatic ionisation energies of transition metals' compounds (small oxides, carbonyls, Cp compounds and three monofluorides), ωB97M-V is off by a mean of 0.22 eV (2.9%), which passes the limit of 5% that was set beforehand, as do its trends. It had no case like this one, so this counts as unchecked.", "On 36 measured adiabatic electron affinities of transition metals' compounds (mostly oxides and carbonyls, with only two halides), ωB97M-V is off by a mean of 0.20 eV (9.8%), which passes the limit of 12% that was set beforehand, as do its trends. It had no case like this one, so this counts as unchecked.", "On 14 measured vertical detachment energies (two thirds of them of metal halides' closed-shell anions), ωB97M-V is off by a mean of 0.13 eV (2.7%), but that is too few to judge. It gave no value for 1 more. Its mean signed error is -2.0%, and its largest is 0.22 eV. Its differences between related molecules are 17% off, and 5 of the 5 that are clearly not zero have the right sign. The other methods' mean errors are PBE0-D3(BJ) 11.1% on 14, r²SCAN-D4 15.0% on 14, B2GP-PLYP-D3(BJ) 5.4% on 14, CCSD(T) 1.2% on 14.", "On 16 measured thresholds of dissociative ionisation (of halomethanes, three hydrides and three carbonyls), ωB97M-V is off by a mean of 0.25 eV (2.1%), which passes the limit of 3% that was set beforehand, as do its trends. It had no case like this one, so this counts as unchecked.", "Vertical affinities and the other thresholds have no check of their own."], "check_of_the_search": "120 of these molecules, of up to 25 atoms, were drawn at random and calculated again from other starts, with twice the search. Of 63 main-group ones, 59 kept their ionisation energies and adiabatic affinity within 0.05 eV (about 0.5% of an ionisation energy), and in 1 a value changed by over 0.2 eV or only one search found the ion. Of 57 with a transition metal, 54 kept their ionisation energies and adiabatic affinity within 0.05 eV (about 0.5% of an ionisation energy), and in none a value changed by over 0.2 eV or only one search found the ion.", "check_in_a_second_code": "Psi4 1.11 repeated ωB97M-V's single points for 56 small molecules drawn at random, from its own first guess and with no search for the electronic state. Of 99 adiabatic ionisation energies and affinities, 88 agree within 0.02 eV (about 0.2% of an ionisation energy, or 1% of an affinity), and 9 differ by over 0.1 eV. In 8 of those Psi4's total energies are the higher, as they would be if it stopped in a higher state. The median difference is 0.3 meV. ", "doubts": ["Some of these results are doubtful; see the notes after them."], "ionisation": {"vertical_ionisation_energy": {"eV": {"ωB97M-V": 7.25, "PBE0-D3(BJ)": 7.13, "r²SCAN-D4": 6.78, "B2GP-PLYP-D3(BJ)": 6.82}, "agreement": "They agree on its sign, and span 0.47 eV (6% of ωB97M-V's).", "of_which_eV": {"spin–orbit": 0.0}}, "adiabatic_ionisation_energy": {"eV": {"ωB97M-V": 6.9, "PBE0-D3(BJ)": 6.79, "r²SCAN-D4": 6.47, "B2GP-PLYP-D3(BJ)": 6.39}, "agreement": "They agree on its sign, and span 0.51 eV (7% of ωB97M-V's).", "of_which_eV": {"zero-point": 0.06, "spin–orbit": 0.0}}, "the_ion's_relaxation_from_the_neutral's_structure_in_ωB97M-V_eV": -0.41, "the_orbital_that_is_emptied_in_ωB97M-V": {"percent_on": {"V 3d": 90}, "rms_radius_Å": 1.1, "without_that_electron_it_is_a": "singlet"}}, "attachment": {"vertical_electron_affinity": {"eV": {"ωB97M-V": 0.89, "PBE0-D3(BJ)": 0.76, "r²SCAN-D4": 0.56, "B2GP-PLYP-D3(BJ)": 0.63}, "agreement": "They agree on its sign, and span 0.33 eV (37% of ωB97M-V's).", "of_which_eV": {"spin–orbit": 0.0}}, "adiabatic_electron_affinity": {"eV": {"ωB97M-V": 1.47, "PBE0-D3(BJ)": 1.29, "r²SCAN-D4": 1.06, "B2GP-PLYP-D3(BJ)": 1.19}, "agreement": "They agree on its sign, and span 0.41 eV (28% of ωB97M-V's).", "of_which_eV": {"zero-point": 0.09, "spin–orbit": 0.0}}, "anion's_vertical_detachment_energy": {"eV": {"ωB97M-V": 1.91, "PBE0-D3(BJ)": 1.72, "r²SCAN-D4": 1.44, "B2GP-PLYP-D3(BJ)": 1.72}, "agreement": "They agree on its sign, and span 0.47 eV (25% of ωB97M-V's).", "of_which_eV": {"spin–orbit": 0.0}}, "the_ion's_relaxation_from_the_neutral's_structure_in_ωB97M-V_eV": -0.48, "the_extra_electron's_orbital_in_the_relaxed_anion_in_ωB97M-V": {"percent_on": {"V 3d": 90, "O 2p": 4}, "rms_radius_Å": 1.1, "without_that_electron_it_is_a": "doublet"}}, "breaking": {"a_threshold_is": "The least energy that an electron has to bring, for two parts at rest in their lowest forms. An ion can appear later than that, since no barrier or rate of breaking is calculated, and attachment happens only at the molecule's resonances, which aren't calculated either. A negative threshold means that the step gives out energy. To break a bond into neutrals or an ion pair, an electron usually has to excite the molecule first, which can take several eV more than the energy given. Only the breaks that are listed were calculated, and another, such as one within a ligand or the loss of H2 or HX, may need less.", "breaks": [{"parts": [{"species": "VEt2(OH)", "name": "diethyl(hydroxo)vanadium", "spins": {"VEt2(OH)": "triplet", "VEt2(OH)⁺": "doublet", "VEt2(OH)⁻": "quartet"}, "in_ωB97M-V_eV": {"adiabatic ionisation energy, to VEt2(OH)⁺ (rearranged)": 6.59, "adiabatic electron affinity, to VEt2(OH)⁻ (rearranged)": 0.86}, "notes": ["VEt2(OH) has 1 further V–C contact at a bonding distance (2.40 Å) and 1 further V–H contact at a bonding distance (1.99 Å).", "VEt2(OH)⁺ has 1 new V–C contact at a bonding distance (2.36 Å) and 1 new V–H contact at a bonding distance (1.97 Å).", "In the search's def2-SVP, the lowest form with the neutral's bonds is a quartet 1.1 eV higher, which may not be a minimum.", "VEt2(OH)⁻ has 1 stretched or broken V–H bond (3.28 Å)."]}, {"species": "C2H5", "name": "ethyl radical", "spins": {"C2H5": "doublet", "C2H5⁺": "singlet", "C2H5⁻": "singlet"}, "in_ωB97M-V_eV": {"adiabatic ionisation energy": 7.99, "adiabatic electron affinity": -0.24}}], "thresholds": [{"bond dissociation energy at 0 K": "VEt3(OH) → VEt2(OH) + C2H5", "eV": {"ωB97M-V": 1.92, "PBE0-D3(BJ)": 1.94, "r²SCAN-D4": 2.06, "B2GP-PLYP-D3(BJ)": 2.15}, "agreement": "They agree on its sign, and span 0.23 eV (12% of ωB97M-V's).", "of_which_eV": {"zero-point": -0.14, "spin–orbit": 0.0}}, {"dissociative ionisation": "e⁻ + VEt3(OH) → VEt2(OH)⁺ (rearranged) + C2H5 + 2 e⁻", "eV": {"ωB97M-V": 8.5, "PBE0-D3(BJ)": 8.39, "r²SCAN-D4": 8.26, "B2GP-PLYP-D3(BJ)": 8.6}, "agreement": "They agree on its sign, and span 0.34 eV (4% of ωB97M-V's).", "of_which_eV": {"zero-point": -0.12, "spin–orbit": 0.0}, "dissociation_energy_of_VEt3(OH)⁺_into_these_in_ωB97M-V_eV": 1.61}, {"dissociative ionisation": "e⁻ + VEt3(OH) → VEt2(OH) + C2H5⁺ + 2 e⁻", "eV": {"ωB97M-V": 9.91, "PBE0-D3(BJ)": 10.1, "r²SCAN-D4": 10.34, "B2GP-PLYP-D3(BJ)": 10.23}, "agreement": "They agree on its sign, and span 0.43 eV (4% of ωB97M-V's).", "of_which_eV": {"zero-point": -0.1, "spin–orbit": 0.0}, "dissociation_energy_of_VEt3(OH)⁺_into_these_in_ωB97M-V_eV": 3.02}, {"dissociative attachment": "e⁻ + VEt3(OH) → VEt2(OH)⁻ (rearranged) + C2H5", "eV": {"ωB97M-V": 1.05, "PBE0-D3(BJ)": 1.12, "r²SCAN-D4": 1.35, "B2GP-PLYP-D3(BJ)": 1.34}, "agreement": "They agree on its sign, and span 0.30 eV (29% of ωB97M-V's).", "of_which_eV": {"zero-point": -0.22, "spin–orbit": 0.0}, "dissociation_energy_of_VEt3(OH)⁻_into_these_in_ωB97M-V_eV": 2.53}, {"dissociative attachment": "e⁻ + VEt3(OH) → VEt2(OH) + C2H5⁻", "eV": {"ωB97M-V": 2.16, "PBE0-D3(BJ)": 2.33, "r²SCAN-D4": 2.49, "B2GP-PLYP-D3(BJ)": 2.48}, "agreement": "They agree on its sign, and span 0.33 eV (15% of ωB97M-V's).", "of_which_eV": {"zero-point": -0.18, "spin–orbit": 0.0}, "dissociation_energy_of_VEt3(OH)⁻_into_these_in_ωB97M-V_eV": 3.63}, {"ion pair": "e⁻ + VEt3(OH) → VEt2(OH)⁺ (rearranged) + C2H5⁻ + e⁻", "eV": {"ωB97M-V": 8.75, "PBE0-D3(BJ)": 8.77, "r²SCAN-D4": 8.7, "B2GP-PLYP-D3(BJ)": 8.94}, "agreement": "They agree on its sign, and span 0.24 eV (3% of ωB97M-V's).", "of_which_eV": {"zero-point": -0.16, "spin–orbit": 0.0}}]}, {"parts": [{"species": "VEt3", "name": "triethylvanadium", "spins": {"VEt3": "triplet", "VEt3⁺": "doublet", "VEt3⁻": "quartet"}, "in_ωB97M-V_eV": {"adiabatic ionisation energy, to VEt3⁺ (rearranged)": 6.35, "adiabatic electron affinity, to VEt3⁻ (rearranged)": 0.86}, "notes": ["VEt3 has 2 further V–H contacts at a bonding distance (2.01, 2.02 Å).", "VEt3⁺ has 1 new V–C contact at a bonding distance (2.33 Å) and 1 new V–H contact at a bonding distance (1.92 Å).", "In the search's def2-SVP, the lowest form with the neutral's bonds is a quartet 1.2 eV higher, which may not be a minimum.", "VEt3⁻ has 2 stretched or broken V–H bonds (3.26, 3.27 Å)."]}, {"species": "OH", "name": "hydroxyl radical", "spins": {"OH": "doublet", "OH⁺": "triplet", "OH⁻": "singlet"}, "in_ωB97M-V_eV": {"adiabatic ionisation energy": 12.98, "adiabatic electron affinity": 1.7}}], "thresholds": [{"bond dissociation energy at 0 K": "VEt3(OH) → VEt3 + OH", "eV": {"ωB97M-V": 4.25, "PBE0-D3(BJ)": 4.24, "r²SCAN-D4": 4.45, "B2GP-PLYP-D3(BJ)": 4.53}, "agreement": "They agree on its sign, and span 0.29 eV (7% of ωB97M-V's).", "of_which_eV": {"zero-point": -0.17, "spin–orbit": 0.0}}, {"dissociative ionisation": "e⁻ + VEt3(OH) → VEt3⁺ (rearranged) + OH + 2 e⁻", "eV": {"ωB97M-V": 10.61, "PBE0-D3(BJ)": 10.46, "r²SCAN-D4": 10.5, "B2GP-PLYP-D3(BJ)": 10.64}, "agreement": "They agree on its sign, and span 0.18 eV (2% of ωB97M-V's).", "of_which_eV": {"zero-point": -0.11, "spin–orbit": 0.0}, "dissociation_energy_of_VEt3(OH)⁺_into_these_in_ωB97M-V_eV": 3.71}, {"dissociative ionisation": "e⁻ + VEt3(OH) → VEt3 + OH⁺ + 2 e⁻", "eV": {"ωB97M-V": 17.23, "PBE0-D3(BJ)": 17.19, "r²SCAN-D4": 17.45, "B2GP-PLYP-D3(BJ)": 17.46}, "agreement": "They agree on its sign, and span 0.27 eV (2% of ωB97M-V's).", "of_which_eV": {"zero-point": -0.21, "spin–orbit": 0.0}, "dissociation_energy_of_VEt3(OH)⁺_into_these_in_ωB97M-V_eV": 10.33}, {"dissociative attachment": "e⁻ + VEt3(OH) → VEt3⁻ (rearranged) + OH", "eV": {"ωB97M-V": 3.39, "PBE0-D3(BJ)": 3.43, "r²SCAN-D4": 3.76, "B2GP-PLYP-D3(BJ)": 3.75}, "agreement": "They agree on its sign, and span 0.37 eV (11% of ωB97M-V's).", "of_which_eV": {"zero-point": -0.25, "spin–orbit": 0.0}, "dissociation_energy_of_VEt3(OH)⁻_into_these_in_ωB97M-V_eV": 4.86}, {"dissociative attachment": "e⁻ + VEt3(OH) → VEt3 + OH⁻", "eV": {"ωB97M-V": 2.55, "PBE0-D3(BJ)": 2.66, "r²SCAN-D4": 2.84, "B2GP-PLYP-D3(BJ)": 2.79}, "agreement": "They agree on its sign, and span 0.29 eV (11% of ωB97M-V's).", "of_which_eV": {"zero-point": -0.17, "spin–orbit": 0.0}, "dissociation_energy_of_VEt3(OH)⁻_into_these_in_ωB97M-V_eV": 4.02}, {"ion pair": "e⁻ + VEt3(OH) → VEt3⁺ (rearranged) + OH⁻ + e⁻", "eV": {"ωB97M-V": 8.9, "PBE0-D3(BJ)": 8.88, "r²SCAN-D4": 8.88, "B2GP-PLYP-D3(BJ)": 8.9}, "agreement": "They agree on its sign, and span 0.02 eV (0% of ωB97M-V's).", "of_which_eV": {"zero-point": -0.1, "spin–orbit": 0.0}}]}], "notes": ["In ωB97M-V the lowest dissociative ionisation here is e⁻ + VEt3(OH) → VEt2(OH)⁺ (rearranged) + C2H5 + 2 e⁻, at 8.50 eV. It's the lowest in the other methods too.", "Of the thresholds given, the lowest whose ion keeps its own bonds is e⁻ + VEt3(OH) → VEt2(OH) + C2H5⁺ + 2 e⁻, at 9.91 eV.", "In ωB97M-V the lowest dissociative attachment here is e⁻ + VEt3(OH) → VEt2(OH)⁻ (rearranged) + C2H5, at 1.05 eV. It's the lowest in the other methods too.", "Of the thresholds given, the lowest whose ion keeps its own bonds is e⁻ + VEt3(OH) → VEt2(OH) + C2H5⁻, at 2.16 eV."]}, "structures": [{"species": "VEt3(OH)", "spin": "doublet", "⟨S²⟩_in_ωB97M-V": 0.76, "in_ωB97X-D3(BJ)": {"parts": [{"part": "V", "count": 1, "Hirshfeld_charge_e": 0.46, "Hirshfeld_spin": 1.0}, {"part": "Et", "count": 1, "distances_Å": {"V–C": 2.004}, "Hirshfeld_charge_e": -0.08, "Hirshfeld_spin": -0.02}, {"part": "Et", "count": 2, "distances_Å": {"V–C": 2.01}, "Hirshfeld_charge_e": -0.1, "Hirshfeld_spin": 0.0}, {"part": "OH", "count": 1, "distances_Å": {"V–O": 1.779}, "Hirshfeld_charge_e": -0.17, "Hirshfeld_spin": 0.01}], "angles_degrees": {"C–V–C": [103, 106, 109], "C–V–O": [107, 114, 117]}, "zero_point_energy_eV": 5.584, "atoms_Å": "V 0.000 0.000 0.000; C -0.964 -1.091 2.620; C -0.834 0.199 1.811; H -1.550 -0.948 3.544; H -1.465 -1.881 2.036; H 0.024 -1.478 2.918; H -1.826 0.617 1.545; H -0.287 0.987 2.362; C 1.148 1.873 -2.050; C 0.216 1.814 -0.840; H 1.295 2.903 -2.419; H 0.746 1.284 -2.892; H 2.147 1.470 -1.814; H -0.780 2.235 -1.069; H 0.623 2.391 0.015; C 2.760 0.329 1.195; C 1.859 -0.638 0.427; H 2.354 0.545 2.197; H 3.780 -0.070 1.337; H 2.860 1.293 0.669; H 1.769 -1.613 0.944; H 2.266 -0.854 -0.583; O -0.957 -0.983 -1.132; H -0.604 -1.512 -1.857"}}, {"species": "VEt3(OH)⁺", "spin": "singlet", "spins_relaxed": ["singlet", "triplet"], "starts_relaxed": {"by the learned potential": 40, "by DFT": 4}, "in_ωB97X-D3(BJ)": {"parts": [{"part": "V", "count": 1, "Hirshfeld_charge_e": 0.54}, {"part": "Et", "count": 2, "distances_Å": {"V–C": 1.966}, "Hirshfeld_charge_e": 0.12}, {"part": "Et", "count": 1, "distances_Å": {"V–C": 1.947}, "Hirshfeld_charge_e": 0.22}, {"part": "OH", "count": 1, "distances_Å": {"V–O": 1.683}, "Hirshfeld_charge_e": 0.0}], "angles_degrees": {"C–V–C": [113, 115], "C–V–O": [104, 105]}, "zero_point_energy_eV": 5.647, "atoms_Å": "V 0.000 0.000 0.000; C -0.767 -1.023 2.608; C -1.121 0.080 1.613; H -1.428 -0.956 3.487; H -0.909 -2.022 2.169; H 0.267 -0.946 2.979; H -2.164 0.021 1.263; H -0.931 1.100 2.000; C 1.213 1.796 -1.935; C 0.004 1.687 -1.010; H 1.171 2.747 -2.491; H 1.226 0.985 -2.679; H 2.169 1.788 -1.390; H -0.954 1.724 -1.551; H -0.009 2.453 -0.209; C 2.142 0.378 1.159; C 1.757 -0.795 0.270; H 1.326 1.150 1.258; H 2.344 0.081 2.197; H 2.990 0.953 0.765; H 1.684 -1.770 0.771; H 2.308 -0.876 -0.677; O -0.819 -1.072 -1.008; H -1.169 -1.759 -1.585"}}, {"species": "VEt3(OH)⁻", "spin": "triplet", "⟨S²⟩_in_ωB97M-V": 2.02, "spins_relaxed": ["singlet", "triplet"], "starts_relaxed": {"by the learned potential": 40, "by DFT": 4}, "in_ωB97X-D3(BJ)": {"parts": [{"part": "V", "count": 1, "Hirshfeld_charge_e": 0.33, "Hirshfeld_spin": 1.88}, {"part": "Et", "count": 3, "distances_Å": {"V–C": 2.112}, "Hirshfeld_charge_e": -0.34, "Hirshfeld_spin": 0.02}, {"part": "OH", "count": 1, "distances_Å": {"V–O": 1.889}, "Hirshfeld_charge_e": -0.32, "Hirshfeld_spin": 0.04}], "angles_degrees": {"C–V–C": [105, 106, 108], "C–V–O": [109, 114, 115]}, "zero_point_energy_eV": 5.489, "atoms_Å": "V 0.000 0.000 0.000; C -0.861 -1.075 2.744; C -0.895 0.207 1.901; H -1.321 -0.977 3.751; H -1.386 -1.902 2.232; H 0.178 -1.418 2.901; H -1.943 0.560 1.790; H -0.356 1.022 2.431; C 1.231 1.954 -2.022; C 0.293 1.931 -0.807; H 1.404 2.964 -2.452; H 0.837 1.325 -2.841; H 2.224 1.543 -1.764; H -0.685 2.386 -1.074; H 0.711 2.567 0.003; C 2.750 0.163 1.296; C 1.942 -0.755 0.368; H 2.242 0.291 2.270; H 3.778 -0.194 1.518; H 2.851 1.176 0.865; H 1.873 -1.770 0.816; H 2.485 -0.882 -0.593; O -0.906 -1.205 -1.138; H -0.379 -1.924 -1.501"}}], "notes_on_the_results": {"doubts": ["In the reference determinant of B2GP-PLYP-D3(BJ), VEt2(OH)⁺ is a mixture of spins (⟨S²⟩ is 0.98, against 0.75 for a pure doublet), which makes B2GP-PLYP-D3(BJ) less sure.", "In the reference determinant of B2GP-PLYP-D3(BJ), VEt3⁺ is a mixture of spins (⟨S²⟩ is 0.96, against 0.75 for a pure doublet), which makes B2GP-PLYP-D3(BJ) less sure.", "In the reference determinant of B2GP-PLYP-D3(BJ), VEt3(OH) at the anion's structure is a mixture of spins (⟨S²⟩ is 0.98, against 0.75 for a pure doublet), which makes B2GP-PLYP-D3(BJ) less sure."]}, "run_times": ["ωB97X-D3(BJ) relaxations of a neutral species, with its vibrations, and its single points in four functionals and with spin–orbit coupling, and its ions at that structure, its Hartree–Fock orbitals and its dipole in small fields, in PySCF, 3 runs (17 to 24 atoms): 1,197 to 2,453 s each on 8 vCPUs (AMD EPYC, Intel Xeon).", "search over the ions' shapes, conformers and spins, with the learned potential OrbMol-v2, 4 runs (7 to 24 atoms): 40 to 189 s each on 4 vCPUs (AMD EPYC).", "ωB97X-D3(BJ) relaxations of a cation, with its vibrations, and its single points in four functionals and with spin–orbit coupling, in PySCF, 3 runs (17 to 24 atoms): 744 to 1,506 s each on 8 vCPUs (AMD EPYC, Intel Xeon).", "ωB97X-D3(BJ) relaxations of an anion, with its vibrations, and its single points in four functionals and with spin–orbit coupling, in PySCF, 3 runs (17 to 24 atoms): 1,159 to 3,444 s each on 8 vCPUs (AMD EPYC, Intel Xeon).", "search over shapes, conformers and spins, with the learned potential OrbMol-v2 (17 atoms): 66 s on 4 vCPUs (AMD EPYC).", "ωB97X-D3(BJ) relaxations of a neutral species, with its vibrations, and its single points in four functionals and with spin–orbit coupling, and its ions at that structure, its Hartree–Fock orbitals and its dipole in small fields, in PySCF, 2 runs (2 to 7 atoms): 21 to 108 s each on 4 vCPUs (AMD EPYC).", "ωB97X-D3(BJ) relaxations of a cation, with its vibrations, and its single points in four functionals and with spin–orbit coupling, in PySCF, 2 runs (2 to 7 atoms): 16 to 83 s each on 4 vCPUs (AMD EPYC).", "ωB97X-D3(BJ) relaxations of an anion, with its vibrations, and its single points in four functionals and with spin–orbit coupling, in PySCF, 2 runs (2 to 7 atoms): 16 to 101 s each on 4 vCPUs (AMD EPYC, Intel Xeon)."]}